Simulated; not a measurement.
{"material": "A free film of monoclinic (P2₁/c) HfO2 with (001) faces, 6 layers of cations thick, in a 2×1 cell, at its crystal's own lattice, bare, doped with 1 × (1 Ti for Hf) in the cell", "series": ["A free film of HfO2, 6 layers of cations thick, with 4 in each, at its crystal's own lattice, doped with 1 × (1 Ti for Hf) in the cell. What changes is the phase and its face.", "A free film of monoclinic (P2₁/c) HfO2 with (001) faces, 6 layers of cations thick, in a 2×1 cell, at its crystal's own lattice, bare, doped with 1 × (a dopant's neutral group) in the cell. What changes is the dopant.", "A free film of a compound in the phase monoclinic (P2₁/c) with (001) faces, 6 layers of cations thick, in a 2×1 cell, at its crystal's own lattice, bare, doped with 1 × (1 Ti for the host's cation) in the cell. What changes is the compound."], "method": "Plane-wave PAW DFT in VASP 6.6.1, with static nuclei and a 600 eV cutoff, on a neutral periodic film of Hf23TiO48 with 14 Å of vacuum and a dipole correction. It was cut from the crystal's r²SCAN+rVV10 structure (indexed on a cell of 5.087, 5.183 and 5.249 Å at 90.0°, 99.3° and 90.0°), with a face of 10.174 × 5.183 Å at 90.0°. Energies are on a 1×2 k-mesh that is shifted off Γ. Levels are on a 1×2 one with Γ, which can miss a band's edge, and so are HSE06's energies, as differences from r²SCAN+rVV10's. One-shot HSE06 is HSE06's energy and levels on r²SCAN+rVV10's orbitals, without self-consistency. There is no vibrational energy, substrate or electrode. The cell has 24 cation sites, 4 in each layer, so the dopants aren't dilute. At each depth the learned potential PET-MAD, with an electrostatic term of ours, searched their sites and surroundings, from the undoped film's r²SCAN+rVV10 structure. The dopants stay in the named layers of cations, or for an anion beside them, and anything that only balances their charge may lie about a layer further. The middle is only 2 layers under a face's, so it isn't the bulk. It is both central layers, which dopants may share, so the sign of the vacuum's step there can depend on which the search took. r²SCAN+rVV10 relaxed the lowest few, with every atom free and steps from PET-MAD, and the other functionals' values are single points on the lowest that keeps the phase, or failing that the lowest. For the solution energy the undoped film takes up 1 cation of rutile TiO2 and gives off 1 cation of monoclinic HfO2. By our own mark, a doped film keeps its phase if the bonds of the half of its cations that lie furthest from the dopants are, as vectors, within 0.16 Å of the undoped film's on average.", "known_errors": ["r²SCAN+rVV10's segregation energies, against 4 estimated from annealed surfaces (Y in ZrO2 and Al2O3, Ca in MgO and Mg in Al2O3): 143% off on average (our mark is 50%), and 3 are too large in size; 4 of 4 have the right sign. This missed our marks. Their trends across dopants, and the solution energies, are unchecked.", "The crystals' ionisation energies in HSE06, one-shot or self-consistent, against 9 from photoemission on oxides and GaN: 7% off on average (our mark is 10%), and 3 are too large in size; the changes between them are 71% off (mark 50%), and 24 of 27 go the right way. This missed our marks.", "A search with twice the effort, from another seed, found a lower form, by over 0.05 eV a cell, in 3 of 35 of the dopants' depths that keep their phase. The largest gain was 1.05 eV a cell, or 70% of their mean solution energy.", "In PBEsol, Quantum ESPRESSO's energies for each area differ from VASP's by 1.1% on average, in 82 of our bare films.", "On average over the 348 of our bare HfO2 films that had both, one-shot HSE06 differs from self-consistent HSE06 by 0.3% in the energy for each area, +0.05 eV (+0.6%) in the ionisation energy and +0.13 eV (+2.5%) in the gap.", "Another code, our DFT code, with its own PAW files, puts the polar, antipolar and tetragonal crystals' r²SCAN+rVV10 energies over the monoclinic's within 2.1 meV per cation of VASP's, and within 3.5%.", "A dopant's own empty level may be further off. One-shot gaps are wider than self-consistent ones by 10% in TiO2, 32% in CeO2, and within 5% of them in our other compounds that had both.", "A doped film often has several nearly tied forms, and which is lowest can change the vacuum's step by 1 eV, or as much as its whole size."], "thickness_at_the_crystal's_density_nm": 1.55, "segregation_energy_eV_per_Ti": {"about": "The film's energy with the dopants there, over that with them in its middle.", "in the top layer": {"r²SCAN+rVV10": -0.924, "r²SCAN": -0.918, "PBEsol": -0.984, "LDA": -1.023, "one-shot HSE06": -1.029, "methods_agree_on_the_sign": "yes"}, "in the second layer": {"r²SCAN+rVV10": -0.149, "r²SCAN": -0.153, "PBEsol": -0.138, "LDA": -0.133, "one-shot HSE06": -0.17, "methods_agree_on_the_sign": "yes"}}, "about_the_edges": "Against the vacuum beside each face. The film's own edges are its last filled and first empty levels, wherever in the film they lie.", "the_undoped_film's_own_edges_eV": {"r²SCAN+rVV10": {"top": {"ionisation_energy": 7.4, "electron_affinity": 3.22}, "bottom": {"ionisation_energy": 7.4, "electron_affinity": 3.22}, "gap": 4.18}, "one-shot HSE06": {"top": {"ionisation_energy": 8.17, "electron_affinity": 2.78}, "bottom": {"ionisation_energy": 8.17, "electron_affinity": 2.78}, "gap": 5.39}}, "about_the_sites": "Coordinations are Hoppe's effective ones, with their weighted bond lengths, and charges are Bader's.", "with_the_dopants": {"in the top layer": {"search": "PET-MAD relaxed 185 starts, of which 0 left the phase, and r²SCAN+rVV10 relaxed 5. Of PET-MAD's starts, 11 came from the forms that like dopants or hosts take. The others ended +0.07, +0.14, +0.33 and +0.48 eV from this one.", "r²SCAN+rVV10_change_in_the_bonds_far_from_them_A": 0.03, "that_change_in_each_layer_from_the_top_A": [0.58, 0.24, 0.08, 0.04, 0.03, 0.02], "solution_energy_eV_per_Ti": {"r²SCAN+rVV10": -0.641, "r²SCAN": -0.643, "PBEsol": -0.733, "LDA": -0.708, "one-shot HSE06": -0.701, "methods_agree_on_the_sign": "yes"}, "change_from_the_undoped_film_in_the_top's_vacuum_over_the_bottom's_eV": {"r²SCAN": 0.49, "PBEsol": 0.42, "LDA": 0.42}, "the_film's_own_edges_eV": {"r²SCAN+rVV10": {"top": {"ionisation_energy": 7.9, "electron_affinity": 4.04}, "bottom": {"ionisation_energy": 7.41, "electron_affinity": 3.55}, "gap": 3.86}, "one-shot HSE06": {"top": {"ionisation_energy": 8.67, "electron_affinity": 3.27}, "bottom": {"ionisation_energy": 8.18, "electron_affinity": 2.78}, "gap": 5.4}}, "r²SCAN+rVV10_sites": [{"what": "Ti", "depth_under_the_top_layer_A": -0.07, "coordination": 4.1, "bond_A": 1.868, "bader_charge_e": 2.25}]}, "in the second layer": {"search": "PET-MAD relaxed 185 starts, of which 0 left the phase, and r²SCAN+rVV10 relaxed 1. Of PET-MAD's starts, 11 came from the forms that like dopants or hosts take.", "r²SCAN+rVV10_change_in_the_bonds_far_from_them_A": 0.01, "that_change_in_each_layer_from_the_top_A": [0.1, 0.13, 0.03, 0.01, 0.0, 0.0], "solution_energy_eV_per_Ti": {"r²SCAN+rVV10": 0.133, "r²SCAN": 0.122, "PBEsol": 0.113, "LDA": 0.181, "one-shot HSE06": 0.158, "methods_agree_on_the_sign": "yes"}, "change_from_the_undoped_film_in_the_top's_vacuum_over_the_bottom's_eV": {"r²SCAN+rVV10": 0.0, "r²SCAN": 0.0, "PBEsol": -0.02, "LDA": -0.02}, "the_film's_own_edges_eV": {"r²SCAN+rVV10": {"top": {"ionisation_energy": 7.4, "electron_affinity": 4.14}, "bottom": {"ionisation_energy": 7.4, "electron_affinity": 4.15}, "gap": 3.26}, "one-shot HSE06": {"top": {"ionisation_energy": 8.16, "electron_affinity": 3.21}, "bottom": {"ionisation_energy": 8.17, "electron_affinity": 3.21}, "gap": 4.96}}, "r²SCAN+rVV10_sites": [{"what": "Ti", "depth_under_the_top_layer_A": 2.89, "coordination": 5.0, "bond_A": 1.942, "bader_charge_e": 2.33}]}, "in the middle": {"search": "PET-MAD relaxed 186 starts, of which 0 left the phase, and r²SCAN+rVV10 relaxed 1. Of PET-MAD's starts, 12 came from the forms that like dopants or hosts take.", "r²SCAN+rVV10_change_in_the_bonds_far_from_them_A": 0.01, "that_change_in_each_layer_from_the_top_A": [0.02, 0.05, 0.1, 0.03, 0.01, 0.0], "solution_energy_eV_per_Ti": {"r²SCAN+rVV10": 0.283, "r²SCAN": 0.275, "PBEsol": 0.251, "LDA": 0.315, "one-shot HSE06": 0.328, "methods_agree_on_the_sign": "yes"}, "change_from_the_undoped_film_in_the_top's_vacuum_over_the_bottom's_eV": {"r²SCAN+rVV10": -0.01, "r²SCAN": -0.01, "PBEsol": -0.02, "LDA": -0.02}, "the_film's_own_edges_eV": {"r²SCAN+rVV10": {"top": {"ionisation_energy": 7.4, "electron_affinity": 4.34}, "bottom": {"ionisation_energy": 7.4, "electron_affinity": 4.34}, "gap": 3.06}, "one-shot HSE06": {"top": {"ionisation_energy": 8.16, "electron_affinity": 3.38}, "bottom": {"ionisation_energy": 8.17, "electron_affinity": 3.39}, "gap": 4.78}}, "r²SCAN+rVV10_sites": [{"what": "Ti", "depth_under_the_top_layer_A": 5.47, "coordination": 5.2, "bond_A": 1.969, "bader_charge_e": 2.34}]}}, "r²SCAN+rVV10_structure_with_the_dopants_in_the_top_layer": {"cell_A": [[10.174, 0.0, 0.0], [0.0, 5.183, 0.0], [0.0, 0.0, 29.2]], "fractional_positions": {"O": "0.1877 0.7265 0.7594; 0.6832 0.1458 0.7590; 0.9757 0.2275 0.7553; 0.4006 0.1333 0.7549; 0.4242 0.6547 0.7086; 0.9273 0.7170 0.7060; 0.2116 0.2203 0.6889; 0.7069 0.3128 0.6788; 0.7104 0.8234 0.6731; 0.1942 0.7354 0.6706; 0.9681 0.2702 0.6640; 0.4707 0.2272 0.6635; 0.4666 0.7832 0.6144; 0.9643 0.8028 0.6135; 0.2688 0.2510 0.5973; 0.7714 0.2648 0.5934; 0.2290 0.7463 0.5848; 0.7274 0.7547 0.5845; 0.0375 0.2016 0.5691; 0.5323 0.2058 0.5676; 0.0016 0.6938 0.5249; 0.5019 0.6956 0.5247; 0.3126 0.2454 0.5067; 0.8142 0.2464 0.5050; 0.2696 0.7561 0.4954; 0.7697 0.7566 0.4953; 0.0820 0.3138 0.4769; 0.5825 0.3144 0.4764; 0.0424 0.8163 0.4355; 0.5423 0.8155 0.4354; 0.3545 0.2600 0.4170; 0.8548 0.2610 0.4163; 0.3114 0.7493 0.4046; 0.8116 0.7501 0.4044; 0.1240 0.1905 0.3869; 0.6241 0.1898 0.3865; 0.5836 0.6867 0.3448; 0.0837 0.6870 0.3448; 0.3886 0.2370 0.3288; 0.8888 0.2367 0.3285; 0.3552 0.7505 0.3109; 0.8552 0.7502 0.3107; 0.1552 0.2978 0.2979; 0.6554 0.2983 0.2977; 0.1258 0.8050 0.2515; 0.6255 0.8053 0.2515; 0.3977 0.2938 0.2408; 0.8979 0.2938 0.2406", "Hf": "0.5409 0.3343 0.7259; 0.0771 0.4773 0.7213; 0.8328 0.0681 0.7185; 0.8322 0.5619 0.6430; 0.3451 0.5251 0.6426; 0.1155 0.0412 0.6307; 0.6202 0.0490 0.6269; 0.3785 0.9554 0.5531; 0.8813 0.9641 0.5526; 0.1604 0.4615 0.5394; 0.6617 0.4623 0.5382; 0.4222 0.5452 0.4629; 0.9225 0.5449 0.4627; 0.2035 0.0457 0.4493; 0.7040 0.0453 0.4487; 0.4657 0.9577 0.3723; 0.9661 0.9586 0.3722; 0.2443 0.4599 0.3596; 0.7446 0.4599 0.3594; 0.5098 0.5376 0.2797; 0.0098 0.5372 0.2796; 0.2773 0.0481 0.2718; 0.7774 0.0481 0.2716", "Ti": "0.2950 0.9101 0.7250"}}, "run_times": ["a crystal's r²SCAN+rVV10 relaxation in VASP, with steps from PET-MAD (12 atoms): 473 s on 16 vCPUs (AMD EPYC).", "a search of the faces with the learned potential PET-MAD, 4 runs (36 to 72 atoms): 132 to 349 s each on 16 vCPUs (AMD EPYC, Intel Xeon).", "a film's r²SCAN+rVV10 relaxation in VASP, with steps from PET-MAD, 11 runs (36 to 72 atoms): 607 to 1,335 s each on 16 vCPUs (AMD EPYC, Intel Xeon).", "a search of the dopants' sites with the learned potential PET-MAD, 6 runs (72 atoms): 89 to 183 s each on 32 vCPUs (AMD EPYC, Intel Xeon).", "a search of the dopants' sites with the learned potential PET-MAD, 12 runs (72 atoms): 21 to 77 s each on 8 vCPUs (AMD EPYC, Intel Xeon).", "a film's single points in VASP, in r²SCAN+rVV10, r²SCAN, PBEsol and the LDA, with Bader's charges by critic2, 4 runs (72 atoms): 1,451 to 2,207 s each on 16 vCPUs (AMD EPYC, Intel Xeon).", "a film's one-shot HSE06 single point in VASP, after one in r²SCAN+rVV10, 4 runs (72 atoms): 907 to 2,358 s each on 16 vCPUs (AMD EPYC, Intel Xeon).", "a crystal's single points in VASP, in r²SCAN+rVV10, r²SCAN, PBEsol and the LDA, with Bader's charges by critic2, 2 runs (6 to 24 atoms): 170 to 471 s each on 8 vCPUs (AMD EPYC).", "a crystal's one-shot HSE06 single point in VASP, after one in r²SCAN+rVV10 (24 atoms): 163 s on 16 vCPUs (AMD EPYC).", "a crystal's r²SCAN+rVV10 relaxation in VASP, with steps from PET-MAD (6 atoms): 218 s on 8 vCPUs (AMD EPYC).", "a crystal's one-shot HSE06 single point in VASP, after one in r²SCAN+rVV10, 2 runs (6 to 12 atoms): 135 to 206 s each on 8 vCPUs (AMD EPYC).", "a crystal's single points in VASP, in r²SCAN+rVV10, r²SCAN, PBEsol and the LDA, with Bader's charges by critic2 (12 atoms): 176 s on 16 vCPUs (AMD EPYC)."]}